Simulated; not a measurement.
{"formula": "Cs3CeSc2S6", "space_group": "C2/m", "property": "orbital make-up of the electronic states", "method": {"name": "r²SCAN+rVV10, with Löwdin's projections of the states", "program": "our DFT code", "known_error": "In our tests on 61 crystals, our DFT code and VASP agreed within 0.05 eV on a centre and 1 point on a share nine times in ten, but another choice of orbitals often changes a share by 10 to 60% of itself, and typically moves a centre by 0.1 eV, or by 0.3 for an early metal's d and 0.7 for a metal's p."}, "notes": ["Our DFT code projects the states on free atoms' orbitals, made orthogonal by Löwdin's method, and our own script averages over energy, so counts and shares are approximate.", "A shell's centre is the mean energy of the middle 80% of its filled states, over all its element's atoms, and its marks are the means around their 10% and 90% points. Its count includes its share of the bonds, so a formally empty shell has one too.", "Energies are from the valence-band top, and states are counted down to −12 eV, or −17 for Cs 5p, Ce 5d, Sc 3d and S 3p. A shell may have gaps between its marks, so its centre is a mean and needn't be a level. Weight in a distant band can pull a mark far out, and the centre too.", "The shares of the highest filled and the lowest empty state are means over any states that are degenerate with them. Those within 0.3 eV can differ, since a flatter band nearby can outweigh that state.", "The rest of the states lies in shells that aren't named, such as most elements' outer s, or in no orbital, as between the atoms. Most metals' empty p shells aren't projected on, so their neighbours' counts and shares take in part of that weight.", "The empty d shell of Cs isn't projected on, so the other atoms' shares take in part of that weight.", "The d shells of Ce and Sc are wide enough to take in part of the neighbours' states, so their weight in the filled states can be too high.", "These states are calculated without spin–orbit coupling, which would split Ce 4f and Cs 5p.", "The remaining notes are on the crystal's structure and ground state.", "r²SCAN leaves the 4f electron of trivalent Ce at the Fermi level, which can make an insulator a metal. A partly filled 4f shell has several states in r²SCAN, and a calculation can end in one that is up to 0.1 eV per atom above the lowest.", "Beside the open 4f shell of trivalent Ce, Eu or Yb, the gap in r²SCAN+rVV10 usually opens at the 4f levels, and was 4 to 8 times too narrow in our tests on five oxides.", "r²SCAN+rVV10 can choose the wrong magnetic order, or give one to a crystal that really has none."], "caution": "The crystal's structure or ground state is in some doubt; see the notes after the results.", "structure": {"cell": {"a": 6.912, "b": 11.968, "c": 8.296, "beta": 106.15}, "sites": [["Cs", "2a", 0, 0, 0], ["Cs", "4g", 0, 0.337, 0], ["Ce", "2d", 0, 0.5, 0.5], ["Sc", "4h", 0, 0.1668, 0.5], ["S", "4i", 0.2034, 0, 0.6771], ["S", "8j", 0.2376, 0.3221, 0.6788]], "relaxed_in": "r²SCAN+rVV10", "starting_structure": "a calculated one from the Alexandria database"}, "values": {"filled_shells": {"Cs 5p": {"electrons_per_atom": 5.9, "centre_eV": -10.08, "lower_mark_eV": -10.8, "upper_mark_eV": -9.7}, "Ce 5d": {"electrons_per_atom": 1.8, "centre_eV": null, "lower_mark_eV": null, "upper_mark_eV": -2.9}, "Ce 4f": {"electrons_per_atom": 1.2, "centre_eV": -0.32, "lower_mark_eV": -2.6, "upper_mark_eV": 0.0}, "Sc 3d": {"electrons_per_atom": 1.5, "centre_eV": null, "lower_mark_eV": null, "upper_mark_eV": -2.8}, "S 3p": {"electrons_per_atom": 4.9, "centre_eV": -3.36, "lower_mark_eV": -4.5, "upper_mark_eV": -2.3}}, "shares_within_0.3_eV_of_the_valence_band_top_percent": {"Ce 4f": 98, "Sc 3d": 1, "the rest": 1}, "shares_within_0.3_eV_of_the_conduction_band_bottom_percent": {"Sc 3d": 44, "Ce 5d": 19, "S 3p": 5, "Ce 4f": 2, "the rest": 30}, "shares_of_the_highest_filled_state_percent": {"Ce 4f": 99}, "shares_of_the_lowest_empty_state_percent": {"Sc 3d": 40, "Ce 5d": 22, "S 3p": 4, "the rest": 34}, "other_spins_edge_below_the_valence_band_top_eV": 1.93, "other_spins_edge_above_the_conduction_band_bottom_eV": 0.04, "top_and_bottom_have_opposite_spins": false}, "ground_state": {"method": "r²SCAN+rVV10", "program": "our DFT code", "energy_above_hull_meV_per_atom": 22, "magnetic_order": "ferromagnetic", "kind_of_order_is_decided_in_this_method": false}, "notes_on_the_results": {"notes": ["Part of Ce 5d lies far down, among the s bands, which pull its lower mark down to −13.3 eV, and can pull its centre too, which comes out at −4.99 eV, so neither is given as a value.", "Part of Sc 3d lies far down, among the s bands, which pull its lower mark down to −9.8 eV, and can pull its centre too, which comes out at −3.85 eV, so neither is given as a value.", "The highest energy at which Cs 5p holds most of the states is −9.51 eV, and the next band begins 4.40 eV above that.", "The remaining notes are on the crystal's structure and ground state.", "The magnetic order is undecided, since the lowest states are too close to rank with confidence."]}, "run_times": {"this_property": ["Our DFT code, r²SCAN+rVV10 single point with density of states (12 atoms, 100 k-points, 700-point k-mesh for the density of states, spin-polarised): 2.1 min on 16 vCPUs (Intel Xeon)."]}}